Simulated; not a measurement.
{"formula": "VO(PO4)", "space_group": "Cc", "property": "surface energy and band edges", "of": {"face": "(0 1 0)", "termination": "half a plane of O, with V at 0.17 Å beneath it as cut"}, "method": {"name": "r²SCAN on a slab, with HSE06 for the band edges that are marked so", "program": "dft", "known_error": "In our tests on ten faces, ionisation energies were on average 0.4 eV off in HSE06 and 0.8 in r²SCAN, and up to 1.1 and 1.7 too low (MgO), and seven faces' affinities 0.3 and 0.4 eV off on average, and up to 0.9 and 1.2; the surface energy is untested."}, "notes": ["The band edges are the crystal's own, and leave out the face's states in the gap.", "The cut leaves half of one plane on each side, and a face that ends in a whole plane can have very different values.", "The cut breaks 8.5 V–O (1.86 to 1.89 Å) bonds per nm², for the two new faces together.", "The slab is bare and stoichiometric. A learned potential (PET-OMat) chose its cut and starting positions, from which r²SCAN relaxed it, with its middle held. A reconstruction may have been missed.", "The remaining notes are on the crystal's structure and ground state.", "In our tests on thirteen oxides of pentavalent V, the gap in r²SCAN was from 13% narrower than the measured one to 30% wider, and more often wider."], "caution": "Some of these results are doubtful; see the notes after them.", "values": {"surface_energy_J_per_m2": 0.93, "ionisation_energy_eV": 8.78, "electron_affinity_eV": 6.75, "ionisation_energy_hse06_eV": 9.67, "electron_affinity_hse06_eV": 6.36, "gap_at_face_eV": 1.62, "filled_surface_states_above_valence_top_eV": 0.41, "tensile_surface_stress_averaged_over_directions_N_per_m": -0.6, "outer_atoms_move_out_from_slab_middle_A": {"O": -0.03}}, "structure": {"cell": {"a": 7.241, "b": 6.946, "c": 7.253, "beta": 116.2}, "sites": [["V", "4a", 0, 0.2308, 0], ["P", "4a", 0.2084, 0.3753, 0.7094], ["O", "4a", 0.0482, 0.4936, 0.0433], ["O", "4a", 0.0989, 0.2445, 0.7983], ["O", "4a", 0.1932, 0.1548, 0.1932], ["O", "4a", 0.3059, 0.2461, 0.6056], ["O", "4a", 0.3739, 0.4956, 0.8789]], "relaxed_in": "r²SCAN", "starting_structure": "a calculated one from the Materials Project", "slab": {"atoms": 70, "thickness_A": 17.4, "surface_cell": {"a": 7.24, "b": 7.25, "gamma": 63.8}}}, "ground_state": {"method": "r²SCAN", "program": "dft", "energy_above_hull_meV_per_atom": 0, "magnetic_order": "none"}, "notes_on_the_results": {"notes": ["Relaxing moves O atoms by up to 2.8 Å, so the values are of a face that has rearranged, and may no longer end as it was cut."]}, "run_times": {"this_property": ["The learned potential PET-OMat, first guess at the structure, which DFT may not use (14 atoms): 14 s on 4 vCPUs (Intel Xeon).", "The learned potential PET-OMat, screening and relaxations of candidate slabs, 6 runs (at most 128 atoms): from 2.6 min (1 face) to 9.0 min (12 faces) on 16 vCPUs, summing to 29 min.", "r²SCAN single point, 19 runs: from 9 s (28 atoms, 36 k-points) to 8.8 min (140 atoms, 48 k-points, cell with vacuum) on 16 vCPUs (AMD EPYC), summing to 40 min.", "r²SCAN single point, 7 runs: from 10 s (14 atoms, 60 k-points) to 34 s (42 atoms, 9 k-points, cell with vacuum) on 4 vCPUs (AMD EPYC), summing to 2.1 min.", "r²SCAN single point, 2 runs (14 atoms): 12 s (63 k-points) and 2.4 min (1,232 k-points) on 4 vCPUs (Intel Xeon).", "r²SCAN relaxation in a fixed cell, 2 runs (9 k-points, cell with vacuum): 27 s (42 atoms, 7 steps) and 46 s (70 atoms, 8 steps) on 16 vCPUs (AMD EPYC).", "r²SCAN single point with band energies (70 atoms, 9 k-points, bands at 20 k-points, cell with vacuum): 52 s on 16 vCPUs (AMD EPYC).", "r²SCAN single point with band energies, 2 runs (14 atoms, bands at 1 k-point): 7 s (45 k-points) and 11 s (75 k-points) on 4 vCPUs (AMD EPYC).", "HSE06 single point with band energies (14 atoms, 75 k-points, bands at 1 k-point): 15 s on 16 vCPUs (AMD EPYC).", "HSE06 single point (42 atoms, 4 k-points, cell with vacuum): 33 s on 16 vCPUs (AMD EPYC).", "Together these used 20 vCPU-hours.", "These runs were for 8 cuts of its faces together."]}}